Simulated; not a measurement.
{"formula": "CaAgGa2Al", "space_group": "I-4m2", "property": "Bader charges", "method": {"name": "r²SCAN, with Bader's analysis of the density", "program": "our DFT code", "known_error": "In our tests on over 100 crystals, our DFT code's and VASP's mean charges of an element differed by 0.01 e in the median, and by about 0.3 e at most, in perchlorates, where our DFT code's match a calculation with all the electrons."}, "notes": ["A Bader charge is not an oxidation state: in a salt it's usually smaller, and in an alloy it also counts how the atoms share the space.", "Our own script averages the atoms' charges, and gives any maximum of the density on a bond between two like atoms of a non-metal or metalloid to those atoms.", "Electrons between the atoms, as in an electride, count as an atom's unless the density has a maximum there."], "structure": {"cell": {"a": 4.221, "c": 11.153}, "sites": [["Ca", "2a", 0, 0, 0], ["Ag", "2c", 0, 0.5, 0.25], ["Ga", "4e", 0, 0, 0.3896], ["Al", "2d", 0, 0.5, 0.75]], "relaxed_in": "r²SCAN", "starting_structure": "a calculated one from the Alexandria database"}, "values": {"mean_charges_e": {"Ca": 1.4, "Ag": -0.66, "Ga": -0.93, "Al": 1.12}, "mean_basin_volumes_Å3": {"Ca": 14.6, "Ag": 23.0, "Ga": 24.4, "Al": 12.9}}, "ground_state": {"method": "r²SCAN", "program": "our DFT code", "energy_above_hull_meV_per_atom": 0, "magnetic_order": "none"}, "run_times": {"this_property": ["Our DFT code, r²SCAN single point with Bader charges (5 atoms, 864 k-points): 16 s on 4 vCPUs (AMD EPYC)."]}}